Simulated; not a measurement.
{"material": "Pa-3 CuS₂(100) on Fm-3m Ca(100)", "family": "joints between two conductors", "design": {"substrate": "Ca", "film": "CuS2", "fit": 1}, "method": "Our DFT code. r²SCAN+rVV10 with PAW at 480 eV and a dipole correction, on two stoichiometric slabs that meet at one interface, in vacuum. Each slab is about 12 Å thick. The learned potential PET-MAD, with D3, thins the strained film, relaxes each slab's far face, and searches the placings of a few stored endings. It moves a magnetic metal, and some other magnets, only as a whole, and those thin as a usual metal does. For up to three pairs of endings, DFT then relaxes up to 6 Å on each side of the interface, with the rest of the film rigid, and the same atoms of each slab alone. The values are those of the pair with the highest work of separation less the cost of its two cuts, which is the potential's less what the bare slabs gain in DFT. The crystals were relaxed once beforehand in VASP's r²SCAN+rVV10, and PET-MAD ranked their faces.", "check_against_measurements": {"summary": "The works were compared with published values for 30 pairs. The 6 pairs of solid elements, whose values rest on estimated surface energies, were 0.27 J/m² off (root mean square), but the 24 of a metal on a carbide, nitride or boride, mostly measured as liquid drops and then raised by 28% (the median by which the solid metals' calculated surface energies exceed their liquids' measured surface tensions), were 1.3 J/m² too high on average, and their differences hardly beat predicting none (1.15 against 1.26 J/m²). The work functions of 41 faces, nearly all of elements, were 0.31 eV off, and 0.11 eV too low on average. Works between other compounds, and the distance, are unchecked. About a fifth of the library was added after this comparison: most of its magnets, ordered alloys and semimetals, every crystal of over 24 atoms, and those with Pr, Nd or a noble gas.", "properties": {"work of separation": {"bar": "missed, with an error in a change of 1.18 J/m², against a bar of 0.45 and 1.44 for predicting no change", "least_change_taken_as_resolved": "1.45 J/m²"}, "contact potential": {"bar": "missed, with an error in a change of 0.41 eV, against a bar of 0.30 and 0.82 for predicting no change", "least_change_taken_as_resolved": "0.45 eV"}}}, "no_result": "In the learned potential PET-MAD the two crystals' atoms mix at once, so the search found no abrupt interface."}